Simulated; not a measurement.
{"formula": "NaClO3", "space_group": "P2_13", "property": "relaxed structure and ground state", "method": {"name": "vdW-DF2", "program": "VASP 6.6.1", "in_general": "The crystal is relaxed with density functional theory in VASP, a plane-wave PAW code, using vdW-DF2, a nonlocal van der Waals functional, with spin. DFT starts from a learned potential's guess (PET-MAD or PET-OMat) where that lies near the starting structure, and from the starting structure too where the guess goes far. A few collinear magnetic orders are tried wherever a moment survives, and the relaxation keeps the starting symmetry unless such an order lowers it. All this is at 0 K, for perfectly ordered crystals, without zero-point energy, spin–orbit coupling or a Hubbard U. VASP gives the energies, forces and stresses, and our own optimiser moves the atoms and the cell, with the stress corrected for the finite cutoff."}, "structure": {"cell": {"a": 6.635}, "sites": [["Na", "4a", 0.0688, 0.0688, 0.0688], ["Cl", "4a", 0.4162, 0.4162, 0.4162], ["O", "12b", 0.0034, 0.2007, 0.403]], "relaxed_in": "vdW-DF2", "starting_structure": "a measured one from the Crystallography Open Database", "before_relaxation": {"space_group": "P2_13", "cell": {"a": 6.57}, "sites": [["Na", "4a", 0.064, 0.064, 0.064], ["Cl", "4a", 0.417, 0.417, 0.417], ["O", "12b", 0, 0.197, 0.408]]}}, "values": {"volume_Å3_per_atom": 14.6, "density_g_per_cm3": 2.42, "formation_energy_eV_per_atom": -0.714, "band_gap_eV": 5.24, "least_direct_gap_eV": 5.24, "magnetic_order": "none"}, "measured": ["Measured at an unlisted temperature: a = 6.570 Å (Zeitschrift für Kristallographie 71, 517, 1929; COD 1010216). Cells that old were often given in kX units, and so may be 0.2% too short. The relaxed volume is 3.0% larger. In the measured cell, the relaxed fractional coordinates put every atom within 0.06 Å of its measured place."], "notes_on_the_results": {"notes": ["Relaxed NaClO₃: space group P2_13, 20 atoms in the primitive cell, 14.60 Å³ per atom, 2.42 g/cm³", "Neighbours: Na has 6 O (3 at 2.42 and 3 at 2.50 Å) [NaO₆ octahedron, angles 84 to 105°]. Cl has 3 O at 1.54 Å. O has 1 Cl at 1.54 Å and 2 Na at 2.42 and 2.50 Å.", "Formation energy: −0.714 eV per atom, from bcc Na (space group Im-3m), Cl₂ molecules and O₂ molecules.", "Magnetism: no moments survive from a start with parallel spins.", "Band gap (vdW-DF2): 5.24 eV, direct, at a point near k = (0.4, 0, 0). Here k is in the reciprocal axes of the conventional cell."]}, "run_times": {"this_calculation": ["VASP, vdW-DF2 single point, 2 runs (20 atoms): 27 s (3×3×3 k-mesh, spin-polarised, light settings) and 43 s (5×5×5 k-mesh) on 32 vCPUs (AMD EPYC).", "The learned potential PET-OMat, finite-difference Hessian to precondition DFT's relaxation (20 atoms): 10 s on 4 vCPUs (Intel Xeon).", "VASP, vdW-DF2 relaxation (20 atoms, 3×3×3 k-mesh, 4 steps): 75 s on 32 vCPUs (AMD EPYC).", "VASP, vdW-DF2 single point with band energies (20 atoms, 32 k-points, bands at 45 k-points): 87 s on 32 vCPUs (AMD EPYC).", "Together these used 2.1 vCPU-hours."]}}